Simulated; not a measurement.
{"formula": "Y2(SeO3)3", "space_group": "P-1", "property": "electric field gradients and quadrupole couplings", "method": {"name": "r²SCAN", "program": "dft", "known_error": "In our tests on 74 crystals, 83 quadrupole couplings of various elements lay typically 10% from the measured ones, and within 25% four times in five, though small ones can be far off."}, "notes": ["The gradients are for atoms at rest. Vzz is the tensor's principal value of largest size. A coupling is the size of eQVzz/h, for the isotope's tabulated quadrupole moment Q (Stone, IAEA, INDC(NDS)-0833, 2021). A site's number counts its element's sites in the structure's order.", "The remaining notes are on the crystal's structure and ground state.", "The gap in r²SCAN is typically 20 to 30% too narrow, by our tests."], "caution": "Some of these results are doubtful; see the notes after them.", "values": {"sites": {"Y1": {"Vzz_1e21_V_per_m2": 5.77, "asymmetry": 0.53}, "Y2": {"Vzz_1e21_V_per_m2": 3.63, "asymmetry": 0.98}, "Se1": {"Vzz_1e21_V_per_m2": -34.6, "asymmetry": 0.15}, "Se2": {"Vzz_1e21_V_per_m2": -36.4, "asymmetry": 0.06}, "Se3": {"Vzz_1e21_V_per_m2": -37.2, "asymmetry": 0.1}, "O1": {"Vzz_1e21_V_per_m2": 13.5, "asymmetry": 0.19, "Vzz_axis": "towards a neighbouring Se", "isotope": "17O", "quadrupole_coupling_size_MHz": 8.37, "highest_NQR_line_MHz": 2.49}, "O2": {"Vzz_1e21_V_per_m2": 13.7, "asymmetry": 0.28, "Vzz_axis": "towards a neighbouring Se", "isotope": "17O", "quadrupole_coupling_size_MHz": 8.45, "highest_NQR_line_MHz": 2.5}, "O3": {"Vzz_1e21_V_per_m2": 13.2, "asymmetry": 0.29, "Vzz_axis": "towards a neighbouring Se", "isotope": "17O", "quadrupole_coupling_size_MHz": 8.2, "highest_NQR_line_MHz": 2.42}, "O4": {"Vzz_1e21_V_per_m2": 13.5, "asymmetry": 0.14, "Vzz_axis": "towards a neighbouring Se", "isotope": "17O", "quadrupole_coupling_size_MHz": 8.33, "highest_NQR_line_MHz": 2.49}, "O5": {"Vzz_1e21_V_per_m2": 12.8, "asymmetry": 0.12, "Vzz_axis": "towards a neighbouring Se", "isotope": "17O", "quadrupole_coupling_size_MHz": 7.93, "highest_NQR_line_MHz": 2.37}, "O6": {"Vzz_1e21_V_per_m2": 13.5, "asymmetry": 0.12, "Vzz_axis": "towards a neighbouring Se", "isotope": "17O", "quadrupole_coupling_size_MHz": 8.37, "highest_NQR_line_MHz": 2.5}, "O7": {"Vzz_1e21_V_per_m2": 13.4, "asymmetry": 0.14, "Vzz_axis": "towards a neighbouring Se", "isotope": "17O", "quadrupole_coupling_size_MHz": 8.28, "highest_NQR_line_MHz": 2.47}, "O8": {"Vzz_1e21_V_per_m2": 13.6, "asymmetry": 0.19, "Vzz_axis": "towards a neighbouring Se", "isotope": "17O", "quadrupole_coupling_size_MHz": 8.42, "highest_NQR_line_MHz": 2.51}, "O9": {"Vzz_1e21_V_per_m2": 13.0, "asymmetry": 0.16, "Vzz_axis": "towards a neighbouring Se", "isotope": "17O", "quadrupole_coupling_size_MHz": 8.03, "highest_NQR_line_MHz": 2.4}}}, "structure": {"cell": {"a": 7.026, "b": 8.078, "c": 8.993, "alpha": 71.35, "beta": 70, "gamma": 66.05}, "sites": [["Y", "2i", 0.1656, 0.2721, 0.4102], ["Y", "2i", 0.2408, 0.7372, 0.798], ["Se", "2i", 0.0739, 0.2245, 0.8014], ["Se", "2i", 0.3529, 0.2501, 0.0345], ["Se", "2i", 0.3876, 0.7605, 0.4129], ["O", "2i", 0.0167, 0.5945, 0.3495], ["O", "2i", 0.0941, 0.2874, 0.15], ["O", "2i", 0.1395, 0.0585, 0.6946], ["O", "2i", 0.1474, 0.7931, 0.0534], ["O", "2i", 0.1575, 0.7496, 0.5605], ["O", "2i", 0.33, 0.4354, 0.8826], ["O", "2i", 0.3433, 0.9867, 0.3459], ["O", "2i", 0.4335, 0.3058, 0.1662], ["O", "2i", 0.4664, 0.2926, 0.448]], "relaxed_in": "r²SCAN", "starting_structure": "a guess, made by putting other elements into another crystal's structure, and relaxing or resizing it with learned potentials"}, "ground_state": {"method": "r²SCAN", "program": "dft", "energy_above_hull_meV_per_atom": 0, "magnetic_order": "none"}, "notes_on_the_results": {"notes": ["By Löwdin's projections, O1's p orbital along the axis of Vzz holds 1.41 electrons, and the two across it 1.79 each on average; O2's p orbital along the axis of Vzz holds 1.41 electrons, and the two across it 1.79 each on average; O8's p orbital along the axis of Vzz holds 1.40 electrons, and the two across it 1.78 each on average. These counts move charge from anions to cations, so they compare only between sites with like neighbours, and to about 0.03 electron. In our tests such counts followed large changes of a gradient, but not always those of about 10%.", "Where the asymmetry is near 1, Vzz's sign and axis say little.", "The remaining notes are on the crystal's structure and ground state.", "Learned potentials relaxed some other structures of this formula and put them higher, and DFT didn't calculate them, so one may still be lower."]}, "run_times": {"this_property": ["r²SCAN single point with electric field gradients (28 atoms, 100 k-points): 23 s on 16 vCPUs (AMD EPYC).", "r²SCAN single point (28 atoms, 100 k-points): 29 s on 16 vCPUs (AMD EPYC).", "Together these used 14 vCPU-minutes."]}}